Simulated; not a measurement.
{"formula": "ScI2Cl", "space_group": "C2/m", "property": "effective masses", "method": {"name": "r²SCAN+rVV10 without spin–orbit coupling or phonons, as the bare bands' conductivity masses, averaged over each edge's carriers at 300 K", "program": "The DFT code and BoltzTraP2 26.3.1"}, "notes": ["The layers lie in the ab plane.", "A carrier's mass is the harmonic mean over directions.", "The distance to the next band is the least at one k-point, among the states within 0.1 eV of the edge.", "Spin–orbit coupling on its heavy atoms can change the masses markedly.", "Coordinates of k are in the reciprocal axes of the conventional cell.", "The remaining notes are on the crystal's structure and ground state.", "The gap of a halide in r²SCAN+rVV10 is typically 25 to 35% too narrow, by our tests.", "With spin–orbit coupling a gap in r²SCAN+rVV10 is usually too narrow, so it needn't be nearer the real one than the gap without."], "caution": "Some of these results are doubtful; see the notes after them.", "structure": {"cell": {"a": 7.13, "b": 11.706, "c": 7.163, "beta": 108.24}, "sites": [["Sc", "4g", 0, 0.1588, 0], ["I", "8j", 0.2488, 0.1716, 0.7532], ["Cl", "4i", 0.1934, 0, 0.2057]], "relaxed_in": "r²SCAN+rVV10", "starting_structure": "a calculated one, made by putting other elements into a structure from the Materials Project or the Crystallography Open Database and relaxing it with the learned potential PET-OMat"}, "values": {"electron_mass_mₑ": 3.5, "electron_masses_by_direction_mₑ": {"along b": 2.5, "at 15° from a": 3.3, "at 15° from the normal to the ab plane": 6.7}, "electron_mass_within_layers_mₑ": 2.9, "electron_density_of_states_mass_mₑ": 6.2, "effective_density_of_conduction_states_at_300_K_per_cm3": 3.9e+20, "conduction_bottom_at": "zone-boundary point k = (0, 1, 0)", "distance_to_the_next_conduction_band_eV": 0.0, "hole_mass_mₑ": 0.92, "hole_masses_by_direction_mₑ": {"at 9° from [101]": 0.54, "at 8° from [10−1]": 1.3, "along b": 1.6}, "hole_mass_within_layers_mₑ": 1.0, "hole_density_of_states_mass_mₑ": 0.96, "effective_density_of_valence_states_at_300_K_per_cm3": 2.4e+19, "valence_top_at": "zone-boundary point k = (0, 1, 0)", "distance_to_the_next_valence_band_eV": 0.45}, "ground_state": {"method": "r²SCAN+rVV10", "program": "dft", "energy_above_hull_meV_per_atom": 21, "magnetic_order": "none"}, "notes_on_the_results": {"on_the_method": {"known_error": "We have no test on bands as narrow as its electrons', whose masses depend strongly on the functional, and whose real carriers often hop as small polarons, while in our tests the holes' masses of nine semiconductors were 13% off HSE06's."}}, "run_times": {"this_property": ["r²SCAN+rVV10 single point with band energies, 5 runs (8 atoms, 32 k-points): from 7 s (bands at 60 k-points) to 14 s (bands at 320 k-points) on 16 vCPUs (AMD EPYC), summing to 55 s.", "BoltzTraP2, band interpolation and Boltzmann transport (8 atoms, 6 bands, 573 irreducible k-points): 6 s on 4 vCPUs (AMD EPYC).", "Together these used 15 vCPU-minutes."]}}